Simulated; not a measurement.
{"material": "amorphous Al₇₃Ba₂₂B₅ oxynitride with 47% N", "nominal_atomic_percent": {"Al": 34.34, "B": 2.35, "Ba": 10.35, "N": 24.89, "O": 28.06}, "how_its_cells_were_made": "The learned potential PET-MAD-S 1.6 cooled 6 melts of about 101 atoms (starting temperature 3700 to 4400 K) at 100 to 120 K/ps, with its pressure corrected to DFT's, to 45% of their starting temperature, and then to 300 K in a few ps. VASP, in r²SCAN+rVV10 without spin, then relaxed each glass's atoms and volume at 0 K. Springs kept the hot anions from pairing. So fast a quench leaves more disorder than a real glass has, and the composition may really crystallise or unmix.", "caution": "Some of these results are doubtful; see the notes after them.", "cell": "Number 5 of 6. One cell's values scatter about the glass's.", "atoms_in_the_cell": {"Al": 35, "B": 2, "Ba": 11, "N": 25, "O": 29}, "structure": {"method": "A learned potential's quench, last relaxed in r²SCAN+rVV10 by our DFT code.", "cubic_cell_side_angstrom": 11.285, "positions_angstrom": {"Al": [[1.79, 0.4, 6.15], [11.25, 5.24, 11.05], [9.93, 1.89, 6.7], [9.32, 9.57, 9.6], [6.94, 5.56, 8.61], [5.48, 6.77, 6.29], [0.35, 2.41, 8.7], [9.18, 10.24, 6.64], [2.75, 5.44, 5.27], [4.47, 1.19, 5.17], [0.4, 11.17, 8.19], [8.52, 5.15, 5.67], [6.48, 11.04, 10.16], [0.5, 6.6, 5.03], [3.26, 3.02, 3.97], [4.77, 9.37, 4.4], [2.12, 2.7, 6.84], [2.54, 6.81, 0.31], [10.18, 8.78, 3.76], [7.22, 8.49, 8.0], [2.43, 11.17, 3.21], [7.46, 8.71, 2.43], [0.69, 9.71, 5.37], [7.21, 11.24, 5.44], [7.4, 7.98, 4.95], [11.15, 8.15, 0.9], [0.02, 3.91, 4.72], [8.94, 9.64, 0.82], [1.77, 4.99, 2.29], [8.77, 7.01, 10.71], [4.64, 4.78, 1.67], [5.98, 4.61, 4.56], [9.47, 4.59, 8.76], [5.86, 3.14, 10.3], [2.06, 8.16, 3.1]], "B": [[11.0, 3.68, 1.67], [7.84, 2.59, 3.94]], "Ba": [[8.52, 5.31, 2.37], [0.43, 7.57, 8.42], [5.54, 7.98, 10.81], [6.62, 2.47, 7.26], [2.47, 10.17, 11.26], [10.37, 0.86, 3.2], [4.17, 9.87, 7.55], [2.38, 2.55, 0.3], [9.14, 1.72, 10.72], [3.43, 5.41, 8.74], [6.0, 1.03, 1.97]], "N": [[6.61, 1.56, 10.09], [3.23, 3.97, 2.5], [7.7, 9.21, 6.29], [1.39, 10.04, 7.1], [0.51, 1.43, 7.08], [5.72, 4.27, 8.93], [5.99, 7.07, 8.06], [8.65, 7.99, 9.1], [7.65, 3.72, 4.84], [1.95, 3.73, 5.26], [5.42, 10.95, 5.25], [8.56, 0.64, 6.55], [1.67, 5.21, 0.42], [9.86, 2.84, 8.39], [10.61, 3.57, 0.42], [3.31, 1.32, 6.58], [1.62, 8.05, 1.34], [0.25, 3.95, 2.86], [3.3, 9.51, 3.33], [7.86, 8.02, 0.8], [6.99, 6.26, 5.31], [1.2, 11.23, 4.53], [10.3, 6.66, 0.37], [10.34, 5.49, 5.16], [0.56, 8.24, 4.28]], "O": [[1.87, 3.31, 8.5], [2.7, 7.6, 9.99], [10.3, 2.57, 5.13], [4.62, 8.19, 5.73], [10.13, 10.26, 8.2], [3.54, 1.26, 3.62], [10.49, 9.39, 10.93], [8.31, 2.68, 2.63], [7.97, 10.4, 2.13], [2.0, 6.2, 3.72], [5.92, 5.0, 2.84], [0.59, 0.86, 9.68], [10.99, 5.28, 9.28], [10.15, 9.88, 5.19], [5.17, 10.53, 11.23], [8.65, 7.96, 3.66], [8.21, 5.39, 9.98], [6.41, 9.9, 8.81], [4.18, 6.3, 0.85], [8.31, 5.03, 7.47], [1.74, 0.46, 1.69], [10.33, 9.3, 2.08], [1.72, 6.41, 6.34], [7.37, 1.29, 4.25], [8.26, 10.56, 10.66], [6.24, 8.65, 3.66], [5.07, 3.47, 0.5], [4.46, 5.41, 5.69], [4.91, 2.96, 4.81]]}}, "density": {"method": "The volume that VASP's r²SCAN+rVV10 gave after the learned potential's quench.", "known_error": "It was 4% from the measured density (root mean square) in 45 oxide glasses and dense films.", "g_per_cm3": 3.8}, "thermal_conductivity": {"method": "Calculated by the harmonic theory of Allen and Feldman, in r²SCAN+rVV10 without spin, by our plane-wave PAW DFT code. That relaxed the cell's atoms again at its volume, to 0.003 eV/Å, and found its force constants by perturbation theory, at 500 eV and Γ. They were interpolated to 4×4×4 wavevectors, with the long-ranged forces of the Born charges. A mode's diffusivity sums its couplings to the others by the heat flux, and we gave that sum's delta function a Gaussian's standard deviation of 1.3 meV, which is four spacings of the lower half of the modes. The modes have Bose–Einstein statistics, and the structure is frozen at every temperature. Anharmonicity, the long free paths of sound waves, any electrons' heat and a film's interfaces are left out.", "known_error": "It usually reads low, and it failed its check on films. For about 55 bulk oxide glasses at room temperature, it gave a median 0.8 of the measured value, and 0.65 to 1.1 for eight in ten. About a quarter of those were measured as diffusivities, which we multiplied by our own heat capacities. For 19 oxide and nitride films the median was 0.8 too, but that range was 0.5 to 1.6, and it predicted the changes between one laboratory's films no better than assuming none. In–Zn and In–Ga–Zn oxides read 0.45 to 0.75, and no oxide of Hf or Zr could be checked. Other temperatures are nearly unchecked, and the cold values can be much lower still, as Si₃N₄'s was at 100 K.", "at_300_k_w_per_m_k": 0.799, "along_x_y_and_z_at_300_k_w_per_m_k": [0.827, 0.826, 0.743], "by_temperature_w_per_m_k": {"100 K": 0.345, "150 K": 0.515, "200 K": 0.641, "250 K": 0.732, "300 K": 0.799, "400 K": 0.883, "500 K": 0.932, "600 K": 0.961}}, "dielectric_response": {"method": "Perturbation theory in r²SCAN+rVV10 by our DFT code, on a shifted 2×2×2 mesh, with the ions' part from the harmonic modes at Γ. One soft mode can dominate that part in a cell.", "known_error": "These weren't themselves checked against measurements. In 356 oxide cells both constants were a median 2% above those of a method in VASP, whose static constant erred by about 25% against measured oxides. That one was 1.6 to 1.8 times too high for five of nine films with much La or Zr, and only 0.4 to 0.6 of the four highest measured constants, those of Nb₂O₅, SrTa₂O₆, LaLuO₃ and a bismuth borate.", "electronic_dielectric_constant": 3.63, "static_dielectric_constant": 11.1, "mean_born_charges_e": {"Al": 2.47, "B": 1.7, "Ba": 2.67, "N": -2.35, "O": -2.08}}, "notes_on_the_results": {"caution": ["In this cell, as last relaxed in r²SCAN+rVV10 by our DFT code, boron has only two neighbours within 2 Å at 1 of 2 sites. The learned potential's fast quench often leaves such atoms, which a real glass needn't have. In r²SCAN+rVV10, cells with them typically have a harmonic mode at 1,800 to 2,100 cm⁻¹, which cells without them lack."]}, "run_times": ["r²SCAN+rVV10 relaxation, perturbation theory with a field and Allen–Feldman sums in our DFT code (102 atoms): 368 s on 16 vCPUs (AMD EPYC)."]}